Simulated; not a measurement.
{"formula": "LaAg2Sn", "space_group": "P6_3/mmc", "property": "Mössbauer parameters", "of": {"nucleus": "119Sn"}, "method": {"name": "r²SCAN", "program": "dft", "known_error": "In our tests its isomer shifts missed 27 measured ones by 0.12 mm/s on average, and its splittings were typically a quarter off, and too large for tin(II)."}, "notes": ["The parameters are for atoms at rest. Velocities are for the γ ray of 23.87 keV. The splitting has the sign of eQVzz, for the excited level's tabulated quadrupole moment Q of −132 mb (Stone, IAEA, INDC(NDS)-0833, 2021).", "The isomer shift is against CaSnO₃ or SnO₂, from the density at the nucleus by a straight line that is fitted to the measured shifts of 27 sites. How well it ranks similar crystals hasn't been tested.", "Spin–orbit coupling is left out, which can move the gradients at and beside Sn. In our tests it moved some heavy elements' by next to nothing, and Bi's in Bi₂Se₃ by over half."], "values": {"sites": {"Sn": {"isomer_shift_mm_per_s": 1.78, "quadrupole_splitting_mm_per_s": 0.43, "Vzz_1e21_V_per_m2": -5.24, "asymmetry": 0, "Vzz_axis": "along c"}}}, "structure": {"cell": {"a": 4.814, "c": 9.629}, "sites": [["La", "2c", "1/3", "2/3", 0.25], ["Ag", "4f", "1/3", "2/3", 0.5942], ["Sn", "2a", 0, 0, 0]], "relaxed_in": "r²SCAN", "starting_structure": "a calculated one from the Alexandria database"}, "ground_state": {"method": "r²SCAN", "program": "dft", "energy_above_hull_meV_per_atom": 107, "magnetic_order": "none"}, "notes_on_the_results": {"notes": ["By Löwdin's projections, Sn's valence shell holds 1.49 s and 3.29 p electrons, of which the p orbital along the axis of Vzz holds 1.12 electrons, and the two across it 1.09 each on average. These counts move charge from anions to cations, so they compare only between sites with like neighbours, and to about 0.03 electron. In our tests an imbalance of under 0.2 electron followed the gradient poorly. In a few test crystals an s electron was worth about +3.6 mm/s of shift, and a p electron −0.4."]}, "run_times": {"this_property": ["r²SCAN single point with electric field gradients (8 atoms, 2,601 k-points): 22 s on 16 vCPUs (Intel Xeon).", "r²SCAN single point with electric field gradients (8 atoms, 1,183 k-points): 49 s on 4 vCPUs (Intel Xeon).", "r²SCAN single point (8 atoms, 500 k-points): 18 s on 4 vCPUs (Intel Xeon).", "Together these used 10 vCPU-minutes."]}}